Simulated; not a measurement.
{"formula": "Cu2GeS3", "space_group": "Cc", "property": "sound speeds, the Debye temperature, and rough estimates of the thermal conductivity", "method": {"name": "Christoffel's equation for sound, starting from the crystal as relaxed in r²SCAN+D3", "program": "dft", "run_in": "r²SCAN+D3", "by_quantity": ["Debye temperature, longitudinal speed of sound, transverse speed of sound: r²SCAN+D3, from the elastic constants"], "in_general": "The elastic constants, from strained cells in the ground state's own method, give the speeds and the Debye temperature. Cahill's model gives the conductivity of a glass, and Slack's formula a rough one for the crystal, with no scattering calculated and the anharmonicity guessed from Poisson's ratio. In our test on 51 measured crystals, with r²SCAN's elastic constants, Slack's was typically off by a factor of 2.6, either way. The ground state's own program gives the stresses. Our own scripts fit the elastic constants to them, and apply the published formulas."}, "structure": {"cell": {"a": 6.385, "b": 11.151, "c": 6.402, "beta": 109.02}, "sites": [["Cu", "4a", 0, 0.0849, 0], ["Cu", "4a", 0.0033, 0.2527, 0.4995], ["Ge", "4a", 0.0196, 0.4126, 0.0189], ["S", "4a", 0.3789, 0.0823, 0.1331], ["S", "4a", 0.3798, 0.2474, 0.626], ["S", "4a", 0.3843, 0.4155, 0.1243]], "relaxed_in": "r²SCAN+D3", "starting_structure": "a calculated one from the Materials Project"}, "values": {"longitudinal_sound_speed_of_a_polycrystal_in_km/s": 5.46, "shear_sound_speed_of_a_polycrystal_in_km/s": 2.86, "Debye_mean_of_the_sound_speeds_in_km/s": 3.16, "highest_sound_speed_in_any_direction_in_km/s": 5.9, "lowest_sound_speed_in_any_direction_in_km/s": 2.25, "acoustic_impedance_of_a_polycrystal_in_MRayl": 24.9, "Debye_temperature_from_the_elastic_constants_in_K": 360, "least_lattice_thermal_conductivity_at_300_K_by_Cahill's_model_in_W/(m_K)": 0.82, "lattice_thermal_conductivity_at_300_K_by_Slack's_formula_in_W/(m_K)": 3.5}, "notes_on_the_results": {"notes": ["Sound, from the elastic constants by the DFT code's r²SCAN+D3: in a polycrystal 5.46 km/s lengthwise and 2.86 in shear, from a bulk modulus of 86.4 GPa, a shear modulus of 37.3 GPa and a density of 4.56 g/cm³. Its acoustic impedance is 24.9 MRayl.", "The three waves' speeds in km/s are 5.77, 3.07 and 2.57 along a; 5.75, 3.34 and 2.25 along b; 5.56, 2.96 and 2.59 along c. Over all directions they range from 2.25 to 5.90.", "Debye temperature: 360 K, from a mean speed of 3.16 km/s, which is over the single crystal's directions and weights the slowest waves most.", "Cahill's model gives 0.82 W/(m K) at 300 K for the conductivity that its lattice would have as a glass, which is roughly the least that it could have.", "Slack's formula gives 3.5 W/(m K) at 300 K, for 12 atoms in the primitive cell and a Grüneisen parameter of 1.84, which is only guessed from Poisson's ratio, 0.31. No scattering of phonons was calculated."]}, "run_times": {"this_calculation": ["r²SCAN+D3 relaxation in a fixed cell for the elastic constants, 9 runs (12 atoms, 294 k-points): from 16 s (2 steps) to 2.1 min (5 steps) on 16 vCPUs, summing to 8.1 min."]}}